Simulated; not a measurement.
{"formula": "FeP4", "space_group": "P2_1/c", "property": "cell", "units": {"volume": "Å³ per atom", "a": "Å", "b": "Å", "c": "Å", "β": "degrees"}, "notes": ["A calculated cell leaves out zero-point and thermal expansion, unless its method names them.", "The starting structure is a calculated one from the Materials Project, with 30 atoms in the primitive cell.", "The ground states with a U are in PBE+U (U = 3.5 eV on Fe).", "A method without structure_from relaxed the crystal itself. Its time sums all of its runs on this crystal, with any search of magnetic orders. A method with structure_from starts from that ground state, whose runs its time leaves out, and so does one with relaxed_again_from, which then relaxes the crystal by its own method. Runs on elements and free atoms, which many crystals share, are mostly left out too. Machines differ, so like runs' times can differ severalfold. K-points are counted before symmetry."], "calculated": {"the local density approximation": [{"method": "LDA", "program": "our DFT code", "values": {"volume": 13.79, "a": 4.542, "b": 13.471, "c": 6.899, "β": 101.51}, "vCPU_hours": 0.59, "longest_run": "Our DFT code, LDA single point (30 atoms, 24 k-points, spin-polarised): 31 s on 4 vCPUs (AMD EPYC)"}], "GGAs": [{"method": "AM05", "program": "VASP 6.6.1", "values": {"volume": 13.96, "a": 4.559, "b": 13.525, "c": 6.93, "β": 101.46}}, {"method": "BLYP", "program": "our DFT code", "values": {"volume": 15.5, "a": 4.726, "b": 13.987, "c": 7.182, "β": 101.61}, "vCPU_hours": 0.52, "longest_run": "Our DFT code, BLYP single point (30 atoms, 20 k-points, spin-polarised): 31 s on 4 vCPUs (AMD EPYC)"}, {"method": "PBE", "program": "VASP 6.6.1", "values": {"volume": 14.53, "a": 4.624, "b": 13.696, "c": 7.023, "β": 101.46}}, {"method": "PBE", "program": "our DFT code", "values": {"volume": 14.53, "a": 4.623, "b": 13.698, "c": 7.023, "β": 101.49}, "vCPU_hours": 0.57, "longest_run": "Our DFT code, PBE single point with band energies (30 atoms, 56 k-points, bands at 126 k-points): 48 s on 16 vCPUs (Intel Xeon)"}, {"method": "PBEsol", "program": "our DFT code", "values": {"volume": 14.04, "a": 4.569, "b": 13.553, "c": 6.942, "β": 101.48}, "vCPU_hours": 0.76, "longest_run": "Our DFT code, PBEsol single point with band energies (30 atoms, 56 k-points, bands at 21 k-points): 35 s on 16 vCPUs (Intel Xeon)"}, {"method": "PBEsol", "program": "VASP 6.6.1", "values": {"volume": 14.05, "a": 4.572, "b": 13.551, "c": 6.943, "β": 101.45}}, {"method": "revPBE", "program": "our DFT code", "values": {"volume": 14.72, "a": 4.643, "b": 13.757, "c": 7.056, "β": 101.48}, "vCPU_hours": 0.74, "longest_run": "Our DFT code, revPBE relaxation (30 atoms, 56 k-points, 7 steps): 42 s on 16 vCPUs (Intel Xeon)"}, {"method": "RPBE", "program": "our DFT code", "values": {"volume": 14.8, "a": 4.651, "b": 13.78, "c": 7.069, "β": 101.48}, "vCPU_hours": 0.56, "longest_run": "Our DFT code, RPBE relaxation (30 atoms, 56 k-points, 7 steps): 46 s on 16 vCPUs (Intel Xeon)"}], "GGAs with dispersion forces": [{"method": "BEEF-vdW", "program": "VASP 6.6.1", "values": {"volume": 14.61, "a": 4.634, "b": 13.718, "c": 7.037, "β": 101.51}}, {"method": "optB86b-vdW", "program": "VASP 6.6.1", "values": {"volume": 14.42, "a": 4.615, "b": 13.671, "c": 7.001, "β": 101.55}}, {"method": "optB88-vdW", "program": "VASP 6.6.1", "values": {"volume": 14.74, "a": 4.65, "b": 13.766, "c": 7.052, "β": 101.59}}, {"method": "PBE+D3", "program": "our DFT code", "values": {"volume": 14.02, "a": 4.569, "b": 13.543, "c": 6.937, "β": 101.49}, "vCPU_hours": 0.54, "longest_run": "Our DFT code, PBE+D3 single point with band energies (30 atoms, 56 k-points, bands at 125 k-points): 56 s on 16 vCPUs (Intel Xeon)"}, {"method": "rev-vdW-DF2", "program": "VASP 6.6.1", "values": {"volume": 14.44, "a": 4.616, "b": 13.676, "c": 7.004, "β": 101.55}}, {"method": "revPBE+D3", "program": "our DFT code", "values": {"volume": 13.71, "a": 4.537, "b": 13.446, "c": 6.883, "β": 101.51}, "vCPU_hours": 0.79, "longest_run": "Our DFT code, revPBE+D3 single point with band energies (30 atoms, 24 k-points, bands at 85 k-points): 54 s on 16 vCPUs (Intel Xeon)"}, {"method": "rVV10", "program": "VASP 6.6.1", "values": {"volume": 15.0, "a": 4.672, "b": 13.847, "c": 7.099, "β": 101.54}}, {"method": "vdW-DF-cx", "program": "VASP 6.6.1", "values": {"volume": 14.23, "a": 4.595, "b": 13.606, "c": 6.966, "β": 101.51}}, {"method": "vdW-DF2", "program": "VASP 6.6.1", "values": {"volume": 16.04, "a": 4.782, "b": 14.147, "c": 7.262, "β": 101.64}}, {"method": "vdW-DF3-opt2", "program": "VASP 6.6.1", "values": {"volume": 14.38, "a": 4.61, "b": 13.659, "c": 6.994, "β": 101.55}}], "meta-GGAs": [{"method": "LAK", "program": "VASP 6.6.1", "values": {"volume": 14.88, "a": 4.672, "b": 13.772, "c": 7.079, "β": 101.51}}, {"method": "MS2", "program": "VASP 6.6.1", "values": {"volume": 14.39, "a": 4.625, "b": 13.626, "c": 6.987, "β": 101.42}}, {"method": "OFR2", "program": "VASP 6.6.1", "values": {"volume": 14.34, "a": 4.611, "b": 13.634, "c": 6.983, "β": 101.54}}, {"method": "revTPSS", "program": "VASP 6.6.1", "values": {"volume": 14.13, "a": 4.589, "b": 13.566, "c": 6.948, "β": 101.42}}, {"method": "r²SCAN", "program": "our DFT code", "values": {"volume": 14.38, "a": 4.615, "b": 13.641, "c": 6.997, "β": 101.57}, "vCPU_hours": 0.28, "longest_run": "Our DFT code, r²SCAN single point with band energies (30 atoms, 20 k-points, bands at 65 k-points): 13 s on 16 vCPUs (AMD EPYC)"}, {"method": "r²SCAN", "program": "VASP 6.6.1", "values": {"volume": 14.37, "a": 4.613, "b": 13.634, "c": 6.994, "β": 101.55}}, {"method": "r²SCAN", "program": "ABINIT 10.8.3", "values": {"volume": 14.4, "a": 4.617, "b": 13.648, "c": 6.998, "β": 101.54}}, {"method": "r²SCAN+D3", "program": "our DFT code", "values": {"volume": 14.15, "a": 4.59, "b": 13.57, "c": 6.957, "β": 101.56}, "vCPU_hours": 0.46, "longest_run": "Our DFT code, r²SCAN+D3 single point (30 atoms, 96 k-points): 29 s on 16 vCPUs (AMD EPYC)"}, {"method": "r²SCAN+D4", "program": "our DFT code", "values": {"volume": 14.22, "a": 4.598, "b": 13.593, "c": 6.97, "β": 101.56}, "vCPU_hours": 0.58, "longest_run": "Our DFT code, r²SCAN+D4 single point with band energies (30 atoms, 20 k-points, bands at 85 k-points): 53 s on 16 vCPUs (AMD EPYC)"}, {"method": "r²SCAN+rVV10", "program": "our DFT code", "values": {"volume": 14.29, "a": 4.605, "b": 13.613, "c": 6.979, "β": 101.56}, "vCPU_hours": 0.59, "longest_run": "Our DFT code, r²SCAN+rVV10 single point (30 atoms, 108 k-points): 29 s on 16 vCPUs (Intel Xeon)"}, {"method": "r²SCAN-L", "program": "VASP 6.6.1", "values": {"volume": 14.57, "a": 4.637, "b": 13.7, "c": 7.021, "β": 101.53}}], "functionals with a Hubbard U": [{"method": "PBE+U", "program": "our DFT code", "values": {"volume": 14.74, "a": 4.658, "b": 13.737, "c": 7.052, "β": 101.53}, "vCPU_hours": 1.3, "longest_run": "Our DFT code, PBE+U search for the lowest filling of the orbitals (30 atoms, 6 k-points, spin-polarised, light settings): 3.7 min on 4 vCPUs (AMD EPYC)"}], "hybrid functionals": [{"method": "B3LYP", "program": "our DFT code", "values": {"volume": 15.11, "a": 4.698, "b": 13.841, "c": 7.113, "β": 101.56}, "vCPU_hours": 3.3, "longest_run": "Our DFT code, B3LYP single point, with its SCF unconverged (30 atoms, 12 k-points, spin-polarised): 3.2 min on 16 vCPUs (AMD EPYC)"}, {"method": "HSE06", "program": "our DFT code", "values": {"volume": 14.26, "a": 4.61, "b": 13.58, "c": 6.974, "β": 101.52}, "vCPU_hours": 2.5, "longest_run": "Our DFT code, HSE06 single point, with its SCF unconverged (30 atoms, 12 k-points, spin-polarised): 3.7 min on 16 vCPUs (Intel Xeon)"}, {"method": "HSE06+D3", "program": "our DFT code", "values": {"volume": 13.71, "a": 4.55, "b": 13.408, "c": 6.881, "β": 101.51}, "vCPU_hours": 3.1, "longest_run": "Our DFT code, HSE06+D3 single point, with its SCF unconverged (30 atoms, 12 k-points, spin-polarised): 2.4 min on 16 vCPUs (AMD EPYC)"}, {"method": "HSEsol", "program": "our DFT code", "values": {"volume": 13.93, "a": 4.572, "b": 13.479, "c": 6.919, "β": 101.53}, "vCPU_hours": 9.6, "longest_run": "Our DFT code, HSEsol relaxation (30 atoms, 12 k-points, 7 steps): 10 min on 16 vCPUs (Intel Xeon)"}, {"method": "PBE0", "program": "our DFT code", "values": {"volume": 14.25, "a": 4.61, "b": 13.576, "c": 6.973, "β": 101.52}, "vCPU_hours": 4.3, "longest_run": "Our DFT code, PBE0 single point, with its SCF unconverged (30 atoms, 12 k-points, spin-polarised): 5.9 min on 16 vCPUs (Intel Xeon)"}, {"method": "r²SCAN0", "program": "our DFT code", "values": {"volume": 14.29, "a": 4.617, "b": 13.583, "c": 6.976, "β": 101.57}, "vCPU_hours": 4.8, "longest_run": "Our DFT code, r²SCAN0 single point (30 atoms, 12 k-points, spin-polarised): 10 min on 16 vCPUs (Intel Xeon)"}, {"method": "r²SCANh", "program": "our DFT code", "values": {"volume": 14.3, "a": 4.611, "b": 13.602, "c": 6.983, "β": 101.56}, "vCPU_hours": 4.3, "longest_run": "Our DFT code, r²SCANh single point (30 atoms, 12 k-points, spin-polarised): 11 min on 16 vCPUs (Intel Xeon)"}]}, "without_a_value": [{"methods": ["SCAN in VASP"], "why": "Our set-up doesn't run it."}]}